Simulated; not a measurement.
{"material": "KTa₀.₅Nb₀.₅O₃/PbSnO₃ on KTa₀.₅Nb₀.₅O₃(001)", "family": "junctions of perovskite oxides", "design": {"substrate": "KTa0.5Nb0.5O3", "face": "001", "first": "KTa0.5Nb0.5O3", "second": "PbSnO3"}, "junction": "KTa₀.₅Nb₀.₅O₃/PbSnO₃ on KTa₀.₅Nb₀.₅O₃(001)", "structure": "perovskite", "substrate": "KTa₀.₅Nb₀.₅O₃", "face": "(001)", "method": {"program": "dft", "version": "0.2.0 for most permittivities and relaxations of superlattices", "settings": "PAW at 520 eV. Each layer is relaxed in r²SCAN as a strained bulk crystal. Its band edges are those of a dielectric-dependent hybrid, which is PBE0 with its share of exact exchange set once to the inverse of the layer's electronic permittivity in r²SCAN. r²SCAN adds the shifts from a finer k-mesh and from spin–orbit coupling. The potentials at the atoms of an r²SCAN superlattice line up the two layers, whose middles are held while the interfaces relax, and the barriers are the mean of its two interfaces'."}, "check_against_measurements": {"summary": "The barrier for holes was compared with five measured junctions (Schafranek et al., 2011; Treske et al., 2015; Baniecki et al., 2017; Kim et al., 2019; Hoffmann et al., 2026), which are too few for a verdict. Two of the five are photoemission values that their authors think 0.3 and 0.4 eV too small, and two more junctions were left out since laboratories disagree. Its mean error was 0.58 eV in a value, more than the measured values' mean size of 0.34 eV, and 0.43 eV in a change between two junctions, which beats predicting no change (0.73 eV) only through one of the five. Two barriers calculated as 1.1 eV were measured as 0.16 and 0.30 eV, and one calculated as −0.54 eV as 0.15 eV. HSE06, which hadn't been chosen beforehand, did better on the same five, with 0.37 eV in a value and 0.16 eV in a change. The barrier for electrons did worse than predicting no change, with a mean error of 1.2 eV on six junctions, whose values were derived from valence offsets and gaps, or from tunnelling fits that their authors call underestimates (Kim et al., 2017 and 2019; Cho et al., 2021). Alloys and the gaps are unchecked.", "properties": {"barrier for holes": {"bar": "missed, with too few cases, an error in a change of 0.43 eV, against a bar of 0.35 and 0.73 for predicting no change, and an error in a value of 0.58 eV, against a bar of 0.17", "least_change_taken_as_resolved": "0.75 eV"}}, "failed": {"barrier for electrons": "an error in a change of 0.83 eV, against a bar of 0.13 and 0.27 for predicting no change"}}, "warnings": "An alloy is one small ordered cell, the interfaces are undoped, and the atoms don't vibrate. Whether a layer could be grown, or would relax its strain, separate or take another structure, is untested. Each bulk layer keeps a centre of inversion, so a ferroelectric is calculated unpolarised. The superlattice's free planes can polarise. In five junctions with a titanate, barring their moves in the plane changed the r²SCAN line-up by up to 0.05 eV. Relaxed in the DFT code's r²SCAN, eleven alloys' lattice constants lay from 0.1% below to 0.8% above the interpolated ones, so an alloy's strains can be out by that much. Two B cations in equal amounts are in rock-salt order, whose gap may be far from a random alloy's. The layers share an AO plane at one interface and a BO₂ plane at the other, and the barriers are the mean of the two. Those planes leave no charge even where the cations' valences differ, so any electron gas is left out.", "definitions": "The barrier for electrons is the second layer's conduction edge less the first's, and that for holes is the first's valence edge less the second's. Of the four methods, the last is the result, and the only one that the check against measurements speaks of. The substrate only sets the lattice in the plane. Strain is positive under tension, against a lattice that in an alloy is interpolated linearly between calculated ones.", "barriers_from_the_first_layer_into_the_second_eV": {"r²SCAN": {"electrons": 0.456, "holes": -0.335}, "HSE06": {"electrons": 0.385, "holes": -0.503}, "dielectric-dependent hybrid": {"electrons": 0.32, "holes": -0.497}, "that hybrid with spin–orbit coupling": {"electrons": 0.376, "holes": -0.483}}, "calculated_alignment": "staggered (type II)", "layers": [{"material": "KTa₀.₅Nb₀.₅O₃", "is_an_ordered_model_of_an_alloy": true, "strains_along_the_cell_vectors_in_the_plane_percent": [0.0, 0.0], "principal_strains_in_the_plane_percent": [0.0, 0.0], "strain_along_the_growth_percent": 0.01, "mean_bonds_A": {"Ta–O": 1.995, "Nb–O": 1.998}, "mean_B_O_B_angles_degrees": {"in the plane": 180.0, "across the plane": 180.0}, "electronic_permittivity_r2scan": 5.31, "share_of_exact_exchange": 0.188, "orbitals_of_the_edges_r2scan": {"valence": {"O 2p": 1.0}, "conduction": {"Ta 5d": 0.425, "Nb 4d": 0.57}}, "gap_eV": {"r²SCAN": 2.243, "HSE06": 3.16, "dielectric-dependent hybrid": 3.372, "that hybrid with spin–orbit coupling": 3.288}, "structure_before_relaxing_A": {"symbols": ["O", "O", "O", "O", "O", "O", "O", "O", "O", "O", "O", "O", "Ta", "Nb", "Nb", "Ta", "K", "K", "K", "K"], "cell": [[5.647, 0.0, 0.0], [0.0, 5.647, 0.0], [0.0, 0.0, 7.986]], "positions": [[1.270575, 1.552925, -0.199652], [4.094075, 1.270575, 0.199652], [1.552925, 4.376425, -0.199652], [4.376425, 4.094075, 0.199652], [0.282348, 0.0, 1.9965], [2.541152, 2.8235, 1.9965], [1.270575, 1.552925, 4.192652], [4.094075, 1.270575, 3.793348], [1.552925, 4.376425, 4.192652], [4.376425, 4.094075, 3.793348], [-0.282348, 0.0, 5.9895], [3.105848, 2.8235, 5.9895], [0.0, 0.0, 0.0], [2.8235, 2.8235, 0.0], [0.0, 0.0, 3.993], [2.8235, 2.8235, 3.993], [2.8235, 0.0, 1.9965], [0.0, 2.8235, 1.9965], [2.8235, 0.0, 5.9895], [0.0, 2.8235, 5.9895]]}, "structure_after_relaxing_A": {"symbols": ["O", "O", "O", "O", "O", "O", "O", "O", "O", "O", "O", "O", "Ta", "Nb", "Nb", "Ta", "K", "K", "K", "K"], "cell": [[5.647, 0.0, 0.0], [0.0, 5.647, 0.0], [-1.2e-05, 0.0, 7.986688]], "positions": [[1.410686, 1.41068, 7.986682], [4.236313, 1.410696, -1e-06], [1.410675, 4.236304, 7.986689], [4.236302, 4.23632, 6e-06], [-4e-06, 1e-05, 1.995124], [2.823498, 2.82351, 1.99822], [1.412807, 1.412804, 3.993343], [4.234192, 1.41282, 3.993338], [1.412796, 4.23418, 3.99335], [4.234181, 4.234196, 3.993345], [5.646992, -1e-05, 5.991564], [2.823489, 2.82349, 5.988467], [-0.0, -0.0, -0.0], [2.8235, 2.8235, 0.0], [-6e-06, -0.0, 3.993344], [2.823494, 2.8235, 3.993344], [2.823507, 3e-06, 1.99668], [-1.3e-05, 2.823503, 1.996664], [2.823481, -3e-06, 5.990008], [1e-06, 2.823497, 5.990024]]}}, {"material": "PbSnO₃", "is_an_ordered_model_of_an_alloy": false, "strains_along_the_cell_vectors_in_the_plane_percent": [-1.94, -1.94], "principal_strains_in_the_plane_percent": [-1.94, -1.94], "strain_along_the_growth_percent": 2.38, "mean_bonds_A": {"Sn–O": 2.057}, "mean_B_O_B_angles_degrees": {"in the plane": 157.1, "across the plane": 168.0}, "electronic_permittivity_r2scan": 5.57, "share_of_exact_exchange": 0.18, "orbitals_of_the_edges_r2scan": {"valence": {"O 2p": 0.756, "Pb 6s": 0.226, "Pb 6p": 0.008}, "conduction": {"O 2s": 0.135, "O 2p": 0.244, "Sn 5s": 0.579, "Pb 6s": 0.041}}, "gap_eV": {"r²SCAN": 2.364, "HSE06": 3.042, "dielectric-dependent hybrid": 3.195, "that hybrid with spin–orbit coupling": 3.181}, "structure_before_relaxing_A": {"symbols": ["O", "O", "O", "O", "O", "O", "O", "O", "O", "O", "O", "O", "Sn", "Sn", "Sn", "Sn", "Pb", "Pb", "Pb", "Pb"], "cell": [[5.647, 0.0, 0.0], [0.0, 5.647, 0.0], [0.0, 0.0, 8.240534]], "positions": [[1.270575, 1.552925, -0.206025], [4.094075, 1.270575, 0.206025], [1.552925, 4.376425, -0.206025], [4.376425, 4.094075, 0.206025], [0.282334, 0.0, 2.060133], [2.541166, 2.8235, 2.060133], [1.552925, 1.270575, 4.326292], [4.376425, 1.552925, 3.914242], [1.270575, 4.094075, 4.326292], [4.094075, 4.376425, 3.914242], [-0.282334, 0.0, 6.1804], [3.105834, 2.8235, 6.1804], [0.0, 0.0, 0.0], [2.8235, 2.8235, 0.0], [0.0, 0.0, 4.120267], [2.8235, 2.8235, 4.120267], [2.8235, 0.0, 2.060133], [0.0, 2.8235, 2.060133], [2.8235, 0.0, 6.1804], [0.0, 2.8235, 6.1804]]}, "structure_after_relaxing_A": {"symbols": ["O", "O", "O", "O", "O", "O", "O", "O", "O", "O", "O", "O", "Sn", "Sn", "Sn", "Sn", "Pb", "Pb", "Pb", "Pb"], "cell": [[5.647, 0.0, 0.0], [0.0, 5.647, 0.0], [0.0, -0.065151, 8.337992]], "positions": [[1.133894, 1.622922, 8.236123], [3.957394, 1.135426, 0.101869], [1.689606, 4.446422, 8.236123], [4.513106, 3.958926, 0.101869], [0.219353, -0.016288, 2.084498], [2.604147, 2.807212, 2.084498], [1.689606, 1.102851, 4.270864], [4.513106, 1.655498, 4.067127], [1.133894, 3.926351, 4.270864], [3.957394, 4.478998, 4.067127], [5.427647, -0.048863, 6.253494], [3.042853, 2.774637, 6.253494], [0.0, -0.0, 0.0], [2.8235, 2.8235, 0.0], [0.0, -0.032576, 4.168996], [2.8235, 2.790924, 4.168996], [2.760935, -0.016288, 2.084498], [0.062565, 2.807212, 2.084498], [2.886065, -0.048863, 6.253494], [-0.062565, 2.774637, 6.253494]]}}], "superlattice": {"thicknesses_A": {"KTa₀.₅Nb₀.₅O₃": 22.0, "PbSnO₃": 27.1}, "atoms_held": [1, 3, 6, 8, 11, 14, 17, 20, 23, 26, 29, 31, 34, 36, 39, 42, 45, 48, 51, 53, 56, 59, 63, 66, 70, 73, 76, 79, 82, 85, 89, 92, 95, 98, 102, 105, 108, 111, 115, 118], "structure_before_relaxing_A": {"symbols": ["O", "O", "O", "O", "O", "O", "O", "O", "O", "O", "O", "O", "O", "O", "O", "O", "O", "O", "O", "O", "O", "O", "O", "O", "O", "O", "O", "O", "O", "O", "O", "O", "O", "Ta", "Ta", "Ta", "Nb", "Nb", "Nb", "Nb", "Nb", "Ta", "Ta", "Ta", "K", "K", "K", "K", "K", "K", "K", "K", "K", "K", "K", "O", "O", "O", "O", "O", "O", "O", "O", "O", "O", "O", "O", "O", "O", "O", "O", "O", "O", "O", "O", "O", "O", "O", "O", "O", "O", "O", "O", "O", "O", "O", "O", "O", "O", "O", "O", "O", "O", "O", "Sn", "Sn", "Sn", "Sn", "Sn", "Sn", "Sn", "Sn", "Sn", "Sn", "Sn", "Sn", "Sn", "Pb", "Pb", "Pb", "Pb", "Pb", "Pb", "Pb", "Pb", "Pb", "Pb", "Pb", "Pb", "Pb"], "cell": [[5.647, 0.0, 0.0], [0.0, 5.647, 0.0], [-3.3e-05, -0.211741, 49.061866]], "positions": [[1.410665, 1.198939, 49.06186], [1.410686, 1.41068, 7.986682], [1.410674, 1.41068, 15.97337], [4.236301, 1.410696, 7.986687], [4.236289, 1.410696, 15.973375], [1.410687, 4.236304, 1e-06], [1.410675, 4.236304, 7.986689], [1.410663, 4.236304, 15.973377], [4.23629, 4.23632, 7.986694], [4.236278, 4.23632, 15.973382], [5.646996, 1e-05, 1.995124], [5.646984, 1e-05, 9.981812], [5.646972, 1e-05, 17.9685], [2.823498, 2.82351, 1.99822], [2.823486, 2.82351, 9.984908], [2.823474, 2.82351, 17.971596], [1.412807, 1.412804, 3.993343], [1.412795, 1.412804, 11.980031], [1.412783, 1.412804, 19.966719], [4.234192, 1.41282, 3.993338], [4.23418, 1.41282, 11.980026], [4.234168, 1.41282, 19.966714], [1.412796, 4.23418, 3.99335], [1.412784, 4.23418, 11.980038], [1.412772, 4.23418, 19.966726], [4.234181, 4.234196, 3.993345], [4.234169, 4.234196, 11.980033], [4.234157, 4.234196, 19.966721], [5.646992, -1e-05, 5.991564], [5.64698, -1e-05, 13.978252], [2.823489, 2.82349, 5.988467], [2.823477, 2.82349, 13.975155], [2.823465, 2.82349, 21.961843], [0.0, -0.0, 0.0], [5.646988, -0.0, 7.986688], [5.646976, -0.0, 15.973376], [2.823488, 2.8235, 7.986688], [2.823476, 2.8235, 15.973376], [5.646994, -0.0, 3.993344], [5.646982, -0.0, 11.980032], [5.64697, -0.0, 19.96672], [2.823494, 2.8235, 3.993344], [2.823482, 2.8235, 11.980032], [2.82347, 2.8235, 19.96672], [2.823507, 3e-06, 1.99668], [2.823495, 3e-06, 9.983368], [2.823483, 3e-06, 17.970056], [5.646987, 2.823503, 1.996664], [5.646975, 2.823503, 9.983352], [5.646963, 2.823503, 17.97004], [2.823481, -3e-06, 5.990008], [2.823469, -3e-06, 13.976696], [1e-06, 2.823497, 5.990024], [5.646989, 2.823497, 13.976712], [5.646977, 2.823497, 21.9634], [1.133861, 1.671785, 23.946021], [1.133861, 1.606634, 32.284013], [1.133861, 1.541483, 40.622005], [3.957361, 1.119138, 24.149759], [3.957361, 1.053987, 32.487751], [3.957361, 0.988836, 40.825743], [3.957394, 1.135426, 0.101869], [1.689573, 4.495285, 23.946021], [1.689573, 4.430134, 32.284013], [1.689573, 4.364983, 40.622005], [4.513073, 3.942638, 24.149759], [4.513073, 3.877487, 32.487751], [4.513073, 3.812336, 40.825743], [4.513106, 3.958926, 0.101869], [0.21932, -0.032576, 26.132388], [0.21932, -0.097727, 34.47038], [0.21932, -0.162878, 42.808372], [2.604114, 2.790924, 26.132388], [2.604114, 2.725773, 34.47038], [2.604114, 2.660622, 42.808372], [1.689573, 1.086563, 28.318754], [1.689573, 1.021412, 36.656746], [1.689573, 0.956261, 44.994738], [4.513073, 1.63921, 28.115017], [4.513073, 1.574059, 36.453009], [4.513073, 1.508908, 44.791001], [1.133861, 3.910063, 28.318754], [1.133861, 3.844912, 36.656746], [1.133861, 3.779761, 44.994738], [3.957361, 4.46271, 28.115017], [3.957361, 4.397559, 36.453009], [3.957361, 4.332408, 44.791001], [5.427614, 0.0, 21.963392], [5.427614, -0.065151, 30.301384], [5.427614, -0.130302, 38.639376], [5.427614, -0.195453, 46.977368], [3.04282, 2.758349, 30.301384], [3.04282, 2.693198, 38.639376], [3.04282, 2.628047, 46.977368], [5.646967, -0.016288, 24.04789], [5.646967, -0.081439, 32.385882], [5.646967, -0.14659, 40.723874], [2.823467, 2.807212, 24.04789], [2.823467, 2.742061, 32.385882], [2.823467, 2.67691, 40.723874], [2.8235, 2.8235, 0.0], [5.646967, -0.048864, 28.216886], [5.646967, -0.114015, 36.554878], [5.646967, -0.179166, 44.89287], [2.823467, 2.774636, 28.216886], [2.823467, 2.709485, 36.554878], [2.823467, 2.644334, 44.89287], [2.760902, -0.032576, 26.132388], [2.760902, -0.097727, 34.47038], [2.760902, -0.162878, 42.808372], [0.062532, 2.790924, 26.132388], [0.062532, 2.725773, 34.47038], [0.062532, 2.660622, 42.808372], [2.886032, 0.0, 21.963392], [2.886032, -0.065151, 30.301384], [2.886032, -0.130302, 38.639376], [2.886032, -0.195453, 46.977368], [5.584402, 2.758349, 30.301384], [5.584402, 2.693198, 38.639376], [5.584402, 2.628047, 46.977368]]}, "structure_after_relaxing_A": {"symbols": ["O", "O", "O", "O", "O", "O", "O", "O", "O", "O", "O", "O", "O", "O", "O", "O", "O", "O", "O", "O", "O", "O", "O", "O", "O", "O", "O", "O", "O", "O", "O", "O", "O", "Ta", "Ta", "Ta", "Nb", "Nb", "Nb", "Nb", "Nb", "Ta", "Ta", "Ta", "K", "K", "K", "K", "K", "K", "K", "K", "K", "K", "K", "O", "O", "O", "O", "O", "O", "O", "O", "O", "O", "O", "O", "O", "O", "O", "O", "O", "O", "O", "O", "O", "O", "O", "O", "O", "O", "O", "O", "O", "O", "O", "O", "O", "O", "O", "O", "O", "O", "O", "Sn", "Sn", "Sn", "Sn", "Sn", "Sn", "Sn", "Sn", "Sn", "Sn", "Sn", "Sn", "Sn", "Pb", "Pb", "Pb", "Pb", "Pb", "Pb", "Pb", "Pb", "Pb", "Pb", "Pb", "Pb", "Pb"], "cell": [[5.647, 0.0, 0.0], [0.0, 5.647, 0.0], [-3.3e-05, -0.211741, 49.061866]], "positions": [[1.349396, 1.211726, 48.952229], [1.410686, 1.41068, 7.986682], [1.414272, 1.38004, 15.974007], [4.236301, 1.410696, 7.986687], [4.237715, 1.381816, 15.97957], [1.40975, 4.305662, -0.162699], [1.410675, 4.236304, 7.986689], [1.410687, 4.207234, 15.966655], [4.23629, 4.23632, 7.986694], [4.239397, 4.20536, 15.973808], [5.669032, -0.01734, 1.966264], [5.646984, 1e-05, 9.981812], [5.654299, -0.02797, 17.967874], [2.78995, 2.839269, 2.036418], [2.823486, 2.82351, 9.984908], [2.80779, 2.818283, 17.970593], [1.40491, 1.38606, 3.999304], [1.412795, 1.412804, 11.980031], [1.401177, 1.39736, 19.962205], [4.235005, 1.387391, 3.98249], [4.23418, 1.41282, 11.980026], [4.218587, 1.401029, 19.925022], [1.399918, 4.218918, 4.01568], [1.412784, 4.23418, 11.980038], [1.393351, 4.218398, 19.986253], [4.234809, 4.219868, 3.99627], [4.234169, 4.234196, 11.980033], [4.204043, 4.236894, 19.960032], [5.640209, 0.00181, 5.99236], [5.64698, -1e-05, 13.978252], [2.824501, 2.812394, 5.994013], [2.823477, 2.82349, 13.975155], [2.858636, 2.747409, 21.940908], [-0.01485, 0.010379, 0.015369], [5.646988, 0.0, 7.986688], [5.655621, 0.073475, 15.970534], [2.823488, 2.8235, 7.986688], [2.830112, 2.901184, 15.971636], [5.645349, 0.079729, 4.013215], [5.646982, 0.0, 11.980032], [5.736615, 0.006795, 19.964723], [2.817379, 2.907751, 3.975058], [2.823482, 2.8235, 11.980032], [2.907186, 2.828781, 19.966466], [2.817021, 0.026906, 1.988144], [2.823495, 3e-06, 9.983368], [2.849382, 0.016695, 17.959505], [5.636129, 2.845694, 1.988453], [5.646975, 2.823503, 9.983352], [5.667851, 2.837223, 17.962325], [2.822235, 0.018268, 5.995135], [2.823469, -3e-06, 13.976696], [-0.003178, 2.844167, 5.995298], [5.646989, 2.823497, 13.976712], [5.692293, 2.833872, 21.989761], [1.190974, 1.63998, 24.098309], [1.133861, 1.606634, 32.284013], [1.139893, 1.534578, 40.667823], [3.982919, 1.127402, 24.070504], [3.957361, 1.053987, 32.487751], [3.963514, 0.989226, 40.838743], [4.218455, 1.359932, -0.011443], [1.717826, 4.509613, 23.916939], [1.689573, 4.430134, 32.284013], [1.687695, 4.35859, 40.599441], [4.480267, 3.998939, 24.10627], [4.513073, 3.877487, 32.487751], [4.520147, 3.803527, 40.801801], [4.294493, 4.229308, -0.088401], [0.19815, -0.188363, 26.135517], [0.21932, -0.097727, 34.47038], [0.195399, -0.296569, 42.815776], [2.649876, 2.962056, 26.133481], [2.604114, 2.725773, 34.47038], [2.628002, 2.782831, 42.811367], [1.695933, 1.089235, 28.253693], [1.689573, 1.021412, 36.656746], [1.710847, 0.920067, 44.928042], [4.520123, 1.646549, 28.08036], [4.513073, 1.574059, 36.453009], [4.520414, 1.516782, 44.784822], [1.140145, 3.914149, 28.352646], [1.133861, 3.844912, 36.656746], [1.108913, 3.753602, 45.031002], [3.94764, 4.482458, 28.179882], [3.957361, 4.397559, 36.453009], [3.934516, 4.342629, 44.874741], [5.557298, 0.012756, 21.939011], [5.442482, 0.035941, 30.29973], [5.427614, -0.130302, 38.639376], [5.535812, -0.094642, 46.979804], [3.03085, 2.665009, 30.300718], [3.04282, 2.693198, 38.639376], [2.980065, 2.486362, 46.956399], [5.678407, -0.010314, 24.047715], [5.646967, -0.081439, 32.385882], [5.647747, -0.148316, 40.725337], [2.840909, 2.813997, 24.044264], [2.823467, 2.742061, 32.385882], [2.826846, 2.672048, 40.722651], [2.808949, 2.838944, -0.011737], [5.649489, -0.045752, 28.215971], [5.646967, -0.114015, 36.554878], [5.63848, -0.185729, 44.903698], [2.831052, 2.779724, 28.215429], [2.823467, 2.709485, 36.554878], [2.812806, 2.639209, 44.892721], [2.777451, -0.09381, 26.14083], [2.760902, -0.097727, 34.47038], [2.760302, -0.222221, 42.821101], [0.078372, 2.859506, 26.104204], [0.062532, 2.725773, 34.47038], [0.05583, 2.709724, 42.796583], [2.944543, 0.035098, 22.107017], [2.880132, -0.018588, 30.288931], [2.886032, -0.130302, 38.639376], [2.822583, -0.127933, 46.97756], [5.587449, 2.715282, 30.303153], [5.584402, 2.693198, 38.639376], [5.555914, 2.57959, 46.987689]]}}, "run_times": ["r²SCAN relaxation of a strained layer in the DFT code, 4 runs (20 atoms): 31 to 70 s each on 16 vCPUs (AMD EPYC, Intel Xeon).", "r²SCAN bands and permittivity of a strained layer in the DFT code, 2 runs (20 atoms): 55 to 158 s each on 16 vCPUs (AMD EPYC, Intel Xeon).", "r²SCAN, HSE06, dielectric-dependent hybrid and spin–orbit levels of a strained layer in the DFT code, 2 runs (20 atoms): 58 to 288 s each on 16 vCPUs (AMD EPYC, Intel Xeon).", "r²SCAN relaxation of the superlattice (120 atoms): 484 s on 16 vCPUs (Intel Xeon)."]}